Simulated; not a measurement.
{"formula": "Cs2HfI6", "space_group": "Fm-3m", "property": "electric field gradients and quadrupole couplings", "method": {"name": "r²SCAN+rVV10", "program": "dft", "known_error": "In our tests on 74 crystals, 83 quadrupole couplings of various elements lay typically 10% from the measured ones, and within 25% four times in five, though small ones can be far off."}, "notes": ["The gradients are for atoms at rest. Vzz is the tensor's principal value of largest size. A coupling is the size of eQVzz/h, for the isotope's tabulated quadrupole moment Q (Stone, IAEA, INDC(NDS)-0833, 2021).", "Spin–orbit coupling is left out, which can move the gradients at and beside Hf and I. In our tests it moved some heavy elements' by next to nothing, and Bi's in Bi₂Se₃ by over half.", "The remaining notes are on the crystal's structure and ground state.", "The gap of a halide in r²SCAN+rVV10 is typically 25 to 35% too narrow, by our tests.", "With spin–orbit coupling a gap in r²SCAN+rVV10 is usually too narrow, so it needn't be nearer the real one than the gap without."], "structure": {"cell": {"a": 11.579}, "sites": [["Cs", "8c", 0.25, 0.25, 0.25], ["Hf", "4a", 0, 0, 0], ["I", "24e", 0.2456, 0, 0]], "relaxed_in": "r²SCAN+rVV10", "starting_structure": "a measured one from the Crystallography Open Database"}, "values": {"sites": {"Cs": {"Vzz_1e21_V_per_m2": 0.0}, "Hf": {"Vzz_1e21_V_per_m2": 0.0}, "I": {"Vzz_1e21_V_per_m2": 21.5, "asymmetry": 0.0, "Vzz_axis": "along ⟨100⟩ (towards a neighbouring Hf)", "isotope": "127I", "quadrupole_coupling_size_MHz": 358, "highest_NQR_line_MHz": 107}}}, "ground_state": {"method": "r²SCAN+rVV10", "program": "dft", "energy_above_hull_meV_per_atom": 0, "magnetic_order": "none"}, "notes_on_the_results": {"notes": ["Among the atoms of I, Vzz lies along 3 different directions.", "By Löwdin's projections, I's p orbital along the axis of Vzz holds 1.67 electrons, and the two across it 1.80 each on average. These counts move charge from anions to cations, so they compare only between sites with like neighbours, and to about 0.03 electron. In our tests an imbalance of under 0.2 electron followed the gradient poorly."]}, "run_times": {"this_property": ["r²SCAN+rVV10 single point with electric field gradients (9 atoms, 5×5×5 k-mesh): 13 s on 4 vCPUs (AMD EPYC).", "r²SCAN+rVV10 single point (9 atoms, 5×5×5 k-mesh): 26 s on 4 vCPUs (AMD EPYC).", "Together these used 2.6 vCPU-minutes."]}}